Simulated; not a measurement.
{"formula": "TiTa3W4", "space_group": "Immm", "property": "relaxed structure and formation energy", "method": {"name": "r²SCAN", "program": "dft", "known_error": "On alloys and other crystals with few anions or none in our tests, it missed measured formation enthalpies by 0.05 eV per atom and volumes by 1.5% on average. Its competing phases and elements may have used any of our builds. Put on one zero, their energies agreed within 0.13 meV per atom in nine of ten, but about one magnetic run in fifty ended in another state."}, "notes": ["A learned potential took the relaxation's first steps, and DFT finished it. No distortion of lower symmetry was looked for, except any that an order of spins or orbitals brings, so the crystal may be unstable against one.", "The values with spin–orbit coupling rest on a further run, with no atom moved. All the others leave it out.", "The hull is built from a list of measured and predicted phases of these elements, in the same method. Most of those were relaxed by a learned potential and then loosely by DFT, which in a few left the potential's cell as it was.", "In our tests the cohesive energies of 22 transition metals missed by 0.4 eV per atom on average, and a compound carries its elements' errors in proportion.", "The states at the Fermi level are averaged over about 0.1 eV.", "A label such as Ta1 counts that element's sites, in the structure's order.", "The formation energy is relative to ω-Ti (lower in r²SCAN than its usual form), bcc Ta and bcc W.", "Our list of phases has no other structure of this formula, so none was compared."], "values": {"formation_energy_eV_per_atom": -0.034, "energy_above_hull_meV_per_atom": 66, "cohesive_energy_eV_per_atom": 7.59, "band_gap_eV": 0.0, "states_at_fermi_level_per_eV_per_atom": 0.92, "unenhanced_sommerfeld_coefficient_mJ_per_K2_per_mol_of_atoms": 2.16, "density_g_per_cm3": 16.55, "volume_Å3_per_atom": 16.63, "magnetic_order": "none", "formation_energy_with_spin_orbit_eV_per_atom": -0.03, "band_gap_with_spin_orbit_eV": 0.0, "states_at_fermi_level_with_spin_orbit_per_eV_per_atom": 0.91, "dimensions_of_bonding": 3, "is_polar": false, "nearest_neighbours_Å": {"W–W": 2.74, "Ta–W": 2.76, "Ta–Ta": 2.8, "Ti–Ta": 2.81}, "neighbours": {"Ti": "8 Ta (4 at 2.81 and 4 at 3.21 Å) and 6 W (4 at 2.82 and 2 at 3.22 Å)", "Ta1": "4 Ta at 2.80 Å, 6 W (4 at 2.82 and 2 at 3.25 Å) and 4 Ti at 3.21 Å", "Ta2": "9 W (4 at 2.76 to 2.77 and 5 at 3.14 to 3.21 Å), 3 Ta (2 at 2.80 and 1 at 3.31 Å) and 2 Ti at 2.81 Å", "W1": "8 W (2 at 2.74, 2 at 2.76 and 4 at 3.21 Å), 5 Ta (2 at 2.76, 2 at 2.77 and 1 at 3.25 Å) and 1 Ti at 3.22 Å", "W2": "5 W (2 at 2.74, 2 at 2.76 and 1 at 3.35 Å), 2 Ti at 2.82 Å and 7 Ta (2 at 2.82, 1 at 3.14 and 4 at 3.21 Å)"}, "lowest_mixture_of_other_formulas": [{"formula": "Ta4W5", "space_group": "P-3m1", "share_of_atoms": 0.562, "formation_energy_eV_per_atom": -0.113, "structure_is_by_analogy": true}, {"formula": "Ta2W3", "space_group": "I4/mmm", "share_of_atoms": 0.312, "formation_energy_eV_per_atom": -0.117, "structure_is_from": "our own calculations"}, {"formula": "Ti", "share_of_atoms": 0.125}], "energy_above_that_mixture_meV_per_atom": 66}, "structure": {"cell": {"a": 4.525, "b": 4.541, "c": 12.948}, "sites": [["Ti", "2a", 0, 0, 0], ["Ta", "2c", 0.5, 0.5, 0], ["Ta", "4j", 0.5, 0, 0.3723], ["W", "4i", 0, 0, 0.2488], ["W", "4j", 0.5, 0, 0.1294]], "relaxed_in": "r²SCAN", "before_relaxation": {"source": "a calculated one from the Alexandria database", "space_group": "Immm", "cell": {"a": 4.545, "b": 4.547, "c": 13.047}, "sites": [["Ti", "2a", 0, 0, 0], ["Ta", "2c", 0.5, 0.5, 0], ["Ta", "4j", 0.5, 0, 0.3726], ["W", "4i", 0, 0, 0.2489], ["W", "4j", 0.5, 0, 0.1289]]}}, "notes_on_the_results": {"notes": ["No lower state came from starting with parallel or opposed spins."]}, "run_times": {"relaxation_and_ground_state": ["The learned potential PET-MAD, first guess at the structure, which DFT may not use (8 atoms): 11 s on 4 vCPUs (Intel Xeon).", "r²SCAN single point, 8 runs (8 atoms): from 7 s (240 k-points, light settings) to 20 s (240 k-points, spin-polarised, light settings) on 4 vCPUs, summing to 1.9 min.", "r²SCAN single point, 4 runs (16 atoms, spin-polarised, light settings): from 11 s (128 k-points) to 17 s (120 k-points) on 16 vCPUs, summing to 54 s.", "r²SCAN relaxation, 2 runs (8 atoms): 9 s (256 k-points, 6 steps) and 14 s (768 k-points, 5 steps) on 16 vCPUs.", "r²SCAN single point with band energies (8 atoms, 432 k-points, bands at 258 k-points): 12 s on 16 vCPUs (AMD EPYC).", "r²SCAN single point with density of states (8 atoms, 147 k-points, 1,176-point k-mesh for the density of states): 20 s on 4 vCPUs (Intel Xeon).", "r²SCAN+SOC single point with density of states (8 atoms, 147 k-points, 1,176-point k-mesh for the density of states): 21 s on 16 vCPUs (AMD EPYC).", "Together these used 39 vCPU-minutes."]}}